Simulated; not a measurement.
{"formula": "Ni8Ru", "space_group": "I4/mmm", "property": "orbital make-up of the electronic states", "method": {"name": "r²SCAN, with Löwdin's projections of the states", "program": "our DFT code", "known_error": "In our tests on 61 crystals, our DFT code and VASP agreed within 0.05 eV on a centre and 1 point on a share nine times in ten, but another choice of orbitals often changes a share by 10 to 60% of itself, and typically moves a centre by 0.1 eV, or by 0.3 for an early metal's d and 0.7 for a metal's p."}, "notes": ["Our DFT code projects the states on free atoms' orbitals, made orthogonal by Löwdin's method, and our own script averages over energy, so counts and shares are approximate.", "A shell's centre is the mean energy of the middle 80% of its filled states, over all its element's atoms, and its marks are the means around their 10% and 90% points. Its count includes its share of the bonds, so a formally empty shell has one too.", "Energies are from the Fermi level, and states are counted down to −12 eV. A shell may have gaps between its marks, so its centre is a mean and needn't be a level. Weight in a distant band can pull a mark far out, and the centre too.", "Densities of states are of both spins, and are converged to about 5%, except beside narrow peaks and in dips. Those at the Fermi level are averaged over about 0.1 eV, so beside a steep edge they take in its tail.", "The rest of the states lies in shells that aren't named, such as most elements' outer s, or in no orbital, as between the atoms. Most metals' empty p shells aren't projected on, so their neighbours' counts and shares take in part of that weight.", "The remaining notes are on the crystal's structure and ground state.", "r²SCAN can give a metal moments that are too large, or that the real one lacks, and can choose the wrong order."], "caution": "The crystal's structure or ground state is in some doubt; see the notes after the results.", "values": {"filled_shells": {"Ni 3d": {"electrons_per_atom": 8.8, "centre_eV": -2.38, "lower_mark_eV": -4.4, "upper_mark_eV": -0.8}, "Ru 4d": {"electrons_per_atom": 7.4, "centre_eV": -3.28, "lower_mark_eV": -5.5, "upper_mark_eV": -0.7}}, "states_at_the_fermi_level_per_eV_per_atom": 0.78, "mean_states_per_eV_per_atom_in_ranges_from_the_fermi_level": {"−1.5 to 0 eV": 1.63, "−0.3 to 0 eV": 0.8, "0 to 0.3 eV": 1.02, "0 to 1.5 eV": 0.76}, "shares_at_the_fermi_level_percent": {"Ni 3d": 84, "Ru 4d": 6, "the rest": 10}, "states_at_the_fermi_level_per_eV_per_atom_of_its_element": {"Ni 3d": 0.73, "Ru 4d": 0.43}}, "structure": {"cell": {"a": 7.476, "c": 3.541}, "sites": [["Ni", "8h", 0.3318, 0.3318, 0], ["Ni", "8i", 0.3356, 0, 0], ["Ru", "2a", 0, 0, 0]], "relaxed_in": "r²SCAN", "starting_structure": "a calculated one from the Alexandria database"}, "ground_state": {"method": "r²SCAN", "program": "our DFT code", "energy_above_hull_meV_per_atom": 35, "magnetic_order": "ferromagnetic"}, "notes_on_the_results": {"notes": ["Within 1.5 eV of the Fermi level the density of states, per eV and atom and averaged over about 0.1 eV, is highest (2.64) at the lower end of that range. Within 1.5 eV of the Fermi level it is lowest (0.32) at the upper end of that range.", "The remaining notes are on the crystal's structure and ground state.", "The ground state leaves out spin–orbit coupling, which is strong on Ru, and can change or remove the moments, and with them the order and any gap."]}, "run_times": {"this_property": ["Our DFT code, r²SCAN single point with density of states (9 atoms, 11×11×11 k-mesh, 20×20×20 k-mesh for the density of states, spin-polarised): 73 s on 16 vCPUs (AMD EPYC)."]}}